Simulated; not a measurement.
{"formula": "FeCo2Ir", "space_group": "P4/mmm", "property": "magnetic ground state among collinear orders", "method": {"name": "r²SCAN", "program": "dft", "known_error": "On metals of V to Ni other than oxides and halides in our tests, it told rightly whether a magnet has a net moment or is an antiferromagnet in 82 of 96, made strong magnets' net moments 14% too large on average, and gave moments to 13 of 22 that have no magnetic order. Its competing phases and elements may have used any of our builds. Put on one zero, their energies agreed within 0.13 meV per atom in nine of ten, but about one magnetic run in fifty ended in another state."}, "notes": ["The moments are spins alone, and a site's is that within a sphere whose radius is about 0.4 of its atom's shortest bond.", "The values with spin–orbit coupling rest on a further run, with no atom moved and the spins started along c. All the others leave it out.", "Moments that are too large can reverse the polarisation's sign, as they do in iron.", "r²SCAN puts the magnetic metals Cr, Fe and Co too low in energy beside many of their compounds, so one that has been made can seem unstable, most of all where that element is among its competing phases.", "In our tests r²SCAN made most magnetic metals' net moments too large, a few by over half. A weak moment can be several times too large, and even a large one may not be real.", "The magnetic orders were compared without spin–orbit coupling, which is strong on Ir, and can change which is lowest."], "caution": "Some of these results are doubtful; see the notes after them.", "values": {"magnetic_order": "ferromagnetic", "kind_of_order_is_decided_in_this_method": true, "net_moment_μB_per_formula_unit": 7.71, "magnetisation_T": 1.83, "site_moments_μB": {"Fe": 3.12, "Co": 2.07, "Ir": 0.74}, "spin_polarisation_at_fermi_level_percent": -31, "with_spin_orbit": {"sizes_of_spin_moments_μB": {"Fe": 3.11, "Co": 2.06, "Ir": 0.71}, "net_spin_moment_μB_per_formula_unit": 7.65}, "without_it_on_the_same_k_points": {"sizes_of_spin_moments_μB": {"Fe": 3.12, "Co": 2.07, "Ir": 0.74}, "net_spin_moment_μB_per_formula_unit": 7.72}, "list_of_orders": [{"order": "parallel spins", "energy_meV_per_magnetic_atom": 0}, {"order": "spins opposed in half of the Co–Co pairs at 2.57 Å, 1/4 of the Co–Fe pairs at 2.60 Å and none of the Fe–Fe pairs at 3.73 Å", "energy_meV_per_magnetic_atom": 119}, {"order": "spins opposed in 1/4 of the Co–Co pairs at 2.57 Å, 1/4 of the Co–Fe pairs at 2.60 Å and half of the Fe–Fe pairs at 3.73 Å", "energy_meV_per_magnetic_atom": 137}, {"order": "spins opposed in all of the Co–Co pairs at 2.57 Å, half of the Co–Fe pairs at 2.60 Å and none of the Fe–Fe pairs at 3.73 Å", "energy_meV_per_magnetic_atom": 147}, {"order": "Co opposed to Fe (spins opposed in none of the Co–Co pairs at 2.57 Å, all of the Co–Fe pairs at 2.60 Å and none of the Fe–Fe pairs at 3.73 Å)", "energy_meV_per_magnetic_atom": 243}]}, "structure": {"cell": {"a": 3.639, "c": 3.715}, "sites": [["Fe", "1a", 0, 0, 0], ["Co", "2e", 0, 0.5, 0.5], ["Ir", "1c", 0.5, 0.5, 0]], "relaxed_in": "r²SCAN", "starting_structure": "a calculated one from the Alexandria database"}, "ground_state": {"method": "r²SCAN", "program": "dft", "energy_above_hull_meV_per_atom": 86}, "notes_on_the_results": {"notes": ["By their coarse meshes of k-points, the list's energies can be several meV off.", "The polarisation is averaged over about 0.1 eV, and is negative since it favours the minority spin.", "This is the lowest state found from 12 collinear starts. The list's distances and energies, per Fe or Co atom, are from rougher runs with fewer k-points, on the structure relaxed from parallel spins. With the two compared states relaxed and with the full k-points, the best other state lies 113 meV per Fe or Co atom higher. The list leaves out further states, from +140 up."]}}